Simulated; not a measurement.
{"formula": "Lu3Al5O12", "space_group": "Ia-3d", "property": "point defect", "of": {"defect": "interstitial Lu"}, "method": {"name": "HSE06 supercell at one k-point, with the atoms held where r²SCAN left them after a search in PBEsol, and corrected for its size", "program": "VASP 6.6.1, with our DFT code for the band gap and the permittivities, and pydefect 0.10.1 for the correction", "known_error": "This sort of defect wasn't checked systematically, but donors' levels deeper than 0.1 eV were 0.3 eV from measured ones on average, and anion vacancies' 0.5 eV."}, "notes": ["Charges from +3 to +1 were calculated, in a supercell of 80 atoms whose images lie 10.3 Å apart. There, at one mean-value k-point, away from Γ, VASP relaxed nine defect structures with PBEsol, and then, with r²SCAN, the best at each charge that the defect held. A relaxation stops, often at its first step in the second functional, once it is predicted to gain under 4 meV more in the first or 8 meV in the second, and that gain is counted. One that runs out of steps may have up to 50 meV left. The size correction (after Kumagai and Oba) uses a static permittivity of 11.7.", "Each charge's spin was chosen at a k-point that splits degenerate levels, and in PBEsol unless another came close there, so a higher one may be the true one. Only its likeliest places were calculated, so a lower one may have been missed. Only the nearest neighbours are listed, so longer bonds may be left out.", "The remaining notes are on the crystal's structure and ground state.", "The gap in r²SCAN is typically 20 to 30% too narrow, by our tests."], "caution": "Some of these results are doubtful; see the notes after them.", "structure": {"cell": {"a": 11.898}, "sites": [["Lu", "24c", 0.125, 0, 0.25], ["Al", "16a", 0, 0, 0], ["Al", "24d", 0.375, 0, 0.25], ["O", "96h", 0.0298, 0.0522, 0.6495]], "relaxed_in": "r²SCAN", "starting_structure": "a calculated one from the Materials Project"}, "values": {"host_band_gap_eV": 6.64, "stable_charges": [3, 2, 1, 0], "further_charges_may_be_stable": true, "transition_levels": [{"charges": "+3/+2", "above_valence_band_eV": 5.02, "below_conduction_band_eV": 1.62}, {"charges": "+2/+1", "above_valence_band_eV": 6.05, "below_conduction_band_eV": 0.59}, {"charges": "+1/0", "above_valence_band_eV": null, "below_conduction_band_eV": null}]}, "ground_state": {"method": "r²SCAN", "program": "our DFT code", "energy_above_hull_meV_per_atom": 0, "magnetic_order": "none"}, "notes_on_the_results": {"notes": ["VASP then ran HSE06 on three of the defect's structures and on the perfect cell, with the atoms held. Those are the states that were stable in r²SCAN or might become so, and the hybrid hasn't tested any other charge. The valence-band top is the perfect cell's highest level, moved by r²SCAN's step from its k-point to the true top, and the gap of 6.6 eV is HSE06's by our DFT code.", "As the Fermi level rises through the gap, the defect's charge goes from +3 to +2, then +1, then 0. (+3/+2) lies 5.02 eV above the valence-band top and 1.62 eV below the conduction-band bottom. (+2/+1) lies 6.05 eV above the valence-band top and 0.59 eV below the conduction-band bottom. (+1/0) isn't settled: at a charge of 0, its electron might trap itself in so polar a crystal, and no distortion that would trap it was calculated. It isn't known whether the defect can turn negative.", "Counting from the valence-band top, the study from r²SCAN's energies, in the same gap, has (+3/+2) at 4.85 eV; (+2/+1) at 6.01 eV; (+1/0) not settled.", "At a charge of +3, it has 6 O at 2.02 to 2.35 Å, and one Al atom has moved 1.0 Å away from it. At a charge of +2, with one unpaired electron and 94% of the atoms' spin on two Lu, it has 4 O at 2.06 to 2.28 Å, and one Lu atom has moved 1.3 Å away from it. At a charge of +1, it has 4 O at 2.07 to 2.30 Å, and one Lu atom has moved 1.4 Å away from it.", "HSE06 often makes so wide a gap too narrow, by a few tenths of an eV or, in the widest, by over 2 eV, so levels may lie further from one edge or both than is given, and one just inside the true gap may be missed."]}, "run_times": {"this_property": ["Our DFT code, r²SCAN single point (80 atoms, 3×3×3 k-mesh): 28 s on 4 vCPUs (Intel Xeon 6975P-C).", "Our DFT code, HSE06 single point (80 atoms, 2×2×2 k-mesh): 4.0 min on 16 vCPUs (Intel Xeon).", "Our DFT code, r²SCAN single point with band energies (80 atoms, 3×3×3 k-mesh, bands at 4 k-points): 29 s on 4 vCPUs (AMD EPYC).", "Our DFT code, r²SCAN DFPT Γ-point phonons, permittivity and Born charges with their ground state (80 atoms, 3×3×3 k-mesh, further k-points of its own for the field's response): 3.8 min on 16 vCPUs (AMD EPYC).", "pydefect, finite-size charge corrections, 15 runs: 2 to 3 s each on 4 vCPUs, summing to 31 s.", "Its runs, timed or not, include those on the perfect crystal, and the semilocal search for the defect's structures."]}}